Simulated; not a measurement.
{"formula": "RbTiO(PO4)", "space_group": "Pna2_1", "property": "relaxed structure and ground state", "method": {"name": "optB86b-vdW", "program": "VASP 6.6.1", "in_general": "The crystal is relaxed with density functional theory in VASP, a plane-wave PAW code, using optB86b-vdW, a nonlocal van der Waals functional, with spin. DFT starts from a learned potential's guess (PET-MAD or PET-OMat) where that lies near the starting structure, and from the starting structure too where the guess goes far. A few collinear magnetic orders are tried wherever a moment survives, and the relaxation keeps the starting symmetry unless such an order lowers it. All this is at 0 K, for perfectly ordered crystals, without zero-point energy, spin–orbit coupling or a Hubbard U. VASP gives the energies, forces and stresses, and our own optimiser moves the atoms and the cell, with the stress corrected for the finite cutoff."}, "values": {"volume_Å3_per_atom": 14.01, "density_g_per_cm3": 3.62, "formation_energy_eV_per_atom": -2.759, "band_gap_eV": 3.14, "least_direct_gap_eV": 3.14, "magnetic_order": "none"}, "structure": {"cell": {"a": 12.994, "b": 6.531, "c": 10.563}, "sites": [["Rb", "4a", 0.1067, 0.1911, 0], ["Rb", "4a", 0.1156, 0.7827, 0.2482], ["Ti", "4a", 0.1281, 0.499, 0.5692], ["Ti", "4a", 0.2467, 0.7624, 0.8187], ["P", "4a", 0.0005, 0.333, 0.3142], ["P", "4a", 0.1798, 0.003, 0.5618], ["O", "4a", 0.0127, 0.4802, 0.4267], ["O", "4a", 0.0129, 0.5403, 0.6903], ["O", "4a", 0.095, 0.8081, 0.8354], ["O", "4a", 0.0984, 0.2, 0.2942], ["O", "4a", 0.1119, 0.1922, 0.5909], ["O", "4a", 0.1134, 0.813, 0.5308], ["O", "4a", 0.2201, 0.46, 0.4321], ["O", "4a", 0.2224, 0.5507, 0.6858], ["O", "4a", 0.2482, 0.4602, 0.1761], ["O", "4a", 0.2476, 0.5437, 0.9466]], "relaxed_in": "optB86b-vdW", "starting_structure": "a measured one from the Crystallography Open Database", "before_relaxation": {"space_group": "Pna2_1", "cell": {"a": 12.963, "b": 6.503, "c": 10.561}, "sites": [["Rb", "4a", 0.1055, 0.1921, 0], ["Rb", "4a", 0.115, 0.7835, 0.2488], ["Ti", "4a", 0.1271, 0.4997, 0.5745], ["Ti", "4a", 0.2483, 0.768, 0.8231], ["P", "4a", 0.0003, 0.3331, 0.3169], ["P", "4a", 0.1799, 0.0019, 0.5623], ["O", "4a", 0.0145, 0.4791, 0.4286], ["O", "4a", 0.0136, 0.5389, 0.6943], ["O", "4a", 0.0945, 0.8062, 0.8376], ["O", "4a", 0.0981, 0.2018, 0.2952], ["O", "4a", 0.1129, 0.1904, 0.5901], ["O", "4a", 0.1138, 0.8115, 0.5322], ["O", "4a", 0.222, 0.4607, 0.4315], ["O", "4a", 0.2226, 0.5451, 0.6845], ["O", "4a", 0.2479, 0.4579, 0.1743], ["O", "4a", 0.249, 0.5437, 0.9474]]}}, "measured": ["Measured at 293 K: a = 12.963 Å, b = 6.503 Å and c = 10.561 Å (Norberg et al., Acta Crystallographica B, 2003; COD 2103975). The relaxed volume is 0.7% larger. In the measured cell, the relaxed fractional coordinates put every atom within 0.06 Å of its measured place."], "notes_on_the_results": {"notes": ["Relaxed RbTiO(PO₄): space group Pna2_1, 64 atoms in the primitive cell, 14.01 Å³ per atom, 3.62 g/cm³", "Neighbours: Rb1 and Rb2 have 9 O at 2.76 to 3.40 Å [more O from 3.74 Å]. Ti1 and Ti2 have 6 O at 1.77 to 2.13 Å [TiO₆ octahedron, uneven bonds, angles 82 to 100°]. P1 and P2 have 4 O at 1.54 to 1.56 Å. O1, O2, O4, O6, O9 and O10 have 1 P at 1.54 to 1.56 Å, 1 Ti at 1.97 to 2.13 Å (P–O–Ti 131 to 134°) and 2 Rb at 2.76 to 3.23 Å. O3 and O5 have 1 P at 1.55 to 1.56 Å, 1 Ti at 2.00 to 2.03 Å (P–O–Ti 133 to 135°) and 1 Rb at 3.05 to 3.40 Å. O7 has 2 Ti at 1.81 and 1.90 Å (139° apart) and 2 Rb at 2.80 and 3.17 Å. O8 has 2 Ti at 1.77 and 2.00 Å (137° apart) and 2 Rb at 2.82 and 3.10 Å. The shortest Rb–P distance is 3.37 Å, Ti–Ti 3.47 Å, Rb–Ti 3.68 Å and Rb–Rb 3.74 Å.", "Formation energy: −2.759 eV per atom, from bcc Rb (space group Im-3m), ω-Ti (space group P6/mmm; optB86b-vdW puts this form 11 meV per atom lower than hcp Ti), black P (space group Cmce; measured enthalpies start from red P or else from white P, which lies higher) and O₂ molecules.", "Magnetism: no moments survive from a start with parallel spins.", "Band gap (optB86b-vdW): 3.14 eV, direct, at the zone-boundary point k = (0, 0.5, 0.5). The conduction bands are as low at Γ, to within 0.01 eV. Here k is in the reciprocal axes of the conventional cell."]}, "run_times": {"this_calculation": ["The learned potential PET-MAD, first guess at the structure, which DFT may not use (64 atoms): 24 s on 4 vCPUs (Intel Xeon).", "VASP, optB86b-vdW single point, 2 runs (64 atoms): 17 min (24 k-points) and 27 min (8 k-points, spin-polarised, light settings) on 32 vCPUs.", "The learned potential PET-OMat, finite-difference Hessian to precondition DFT's relaxation (64 atoms): 23 s on 4 vCPUs (Intel Xeon).", "VASP, optB86b-vdW relaxation (64 atoms, 8 k-points, 3 steps): 18 min on 32 vCPUs (AMD EPYC).", "VASP, optB86b-vdW single point with band energies (64 atoms, 12 k-points, bands at 84 k-points): 1.8 h on 32 vCPUs (AMD EPYC).", "Together these used 90 vCPU-hours."]}}